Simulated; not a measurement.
{"formula": "BiCu2Se3", "space_group": "C2/m", "property": "electric field gradients and quadrupole couplings", "method": {"name": "r²SCAN+rVV10", "program": "dft", "known_error": "In our tests on 74 crystals, 83 quadrupole couplings of various elements lay typically 10% from the measured ones, and within 25% four times in five, though small ones can be far off."}, "notes": ["The gradients are for atoms at rest. Vzz is the tensor's principal value of largest size. A coupling is the size of eQVzz/h, for the isotope's tabulated quadrupole moment Q (Stone, IAEA, INDC(NDS)-0833, 2021, and for Bi arXiv:2503.19488). A site's number counts its element's sites in the structure's order. The gradients are calculated with harder PAW data than usual, which can change the gradients at elements other than Bi by about a tenth.", "Spin–orbit coupling is left out, which can move the gradients at and beside Bi. In our tests it moved some heavy elements' by next to nothing, and Bi's in Bi₂Se₃ by over half."], "caution": "Some of these results are doubtful; see the notes after them.", "structure": {"cell": {"a": 22.09, "b": 3.947, "c": 6.632, "beta": 106.15}, "sites": [["Bi", "4i", 0.138, 0, 0.448], ["Cu", "4i", 0.2166, 0, 0.8946], ["Cu", "4i", 0.4499, 0, 0.3504], ["Se", "4i", 0.1009, 0, 0.8255], ["Se", "4i", 0.2557, 0, 0.2731], ["Se", "4i", 0.4508, 0, 0.7365]], "relaxed_in": "r²SCAN+rVV10", "starting_structure": "a calculated one from the Alexandria database"}, "values": {"sites": {"Bi": {"Vzz_1e21_V_per_m2": 7.13, "asymmetry": 0.69, "Vzz_axis": "at 67° to its shortest bond (to Se)", "isotope": "209Bi", "quadrupole_coupling_size_MHz": 72.8, "highest_NQR_line_MHz": 11.7}, "Cu1": {"Vzz_1e21_V_per_m2": 2.1, "asymmetry": 0.83, "isotope": "63Cu", "quadrupole_coupling_size_MHz": 11.2, "highest_NQR_line_MHz": 6.2}, "Cu2": {"Vzz_1e21_V_per_m2": 1.79, "asymmetry": 0.6, "isotope": "63Cu", "quadrupole_coupling_size_MHz": 9.52, "highest_NQR_line_MHz": 5.03}, "Se1": {"Vzz_1e21_V_per_m2": 7.57, "asymmetry": 0.79}, "Se2": {"Vzz_1e21_V_per_m2": -6.62, "asymmetry": 0.59}, "Se3": {"Vzz_1e21_V_per_m2": 12.5, "asymmetry": 0.64}}}, "ground_state": {"method": "r²SCAN+rVV10", "program": "dft", "energy_above_hull_meV_per_atom": 100, "magnetic_order": "none"}, "notes_on_the_results": {"notes": ["By Löwdin's projections, Bi's p orbital along the axis of Vzz holds 0.78 electrons, and the two across it 0.81 each on average. These counts move charge from anions to cations, so they compare only between sites with like neighbours, and to about 0.03 electron. In our tests an imbalance of under 0.2 electron followed the gradient poorly.", "At Cu1, Cu2, Se1, Se2 and Se3, a coarser mesh of k-points may change the gradient by up to a quarter, or by 0.04 × 10²¹ V/m² where it is small.", "Where the asymmetry is near 1, Vzz's sign and axis say little."]}, "run_times": {"this_property": ["r²SCAN+rVV10 single point with electric field gradients, 2 runs (12 atoms, 800 eV cutoff): 81 s (405 k-points) and 95 s (784 k-points) on 16 vCPUs (Intel Xeon).", "r²SCAN+rVV10 single point (12 atoms, 405 k-points): 47 s on 16 vCPUs (Intel Xeon).", "Together these used 59 vCPU-minutes."]}}